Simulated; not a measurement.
{"formula": "Mg3Ni2Ge3", "space_group": "Cmcm", "property": "relaxed structure and formation energy", "method": {"name": "r²SCAN", "program": "dft", "known_error": "On alloys and other crystals with few anions or none in our tests, it missed measured formation enthalpies by 0.05 eV per atom and volumes by 1.5% on average. Its competing phases and elements may have used any of our builds. Put on one zero, their energies agreed within 0.13 meV per atom in nine of ten, but about one magnetic run in fifty ended in another state."}, "notes": ["A learned potential took the relaxation's first steps, and DFT finished it. No distortion of lower symmetry was looked for, except any that an order of spins or orbitals brings, so the crystal may be unstable against one.", "The hull is built from a list of measured and predicted phases of these elements, in the same method. Most of those were relaxed by a learned potential and then loosely by DFT, which in a few left the potential's cell as it was.", "In our tests the cohesive energies of 22 transition metals missed by 0.4 eV per atom on average, and a compound carries its elements' errors in proportion.", "The states at the Fermi level are averaged over about 0.1 eV.", "A label such as Mg1 counts that element's sites, in the structure's order.", "The formation energy is relative to hcp Mg, ferromagnetic fcc Ni and diamond Ge.", "Our list of phases has no other structure of this formula, so none was compared."], "structure": {"cell": {"a": 4.052, "b": 9.652, "c": 13.172}, "sites": [["Mg", "4c", 0, 0.1379, 0.25], ["Mg", "8f", 0, 0.4225, 0.1154], ["Ni", "8f", 0, 0.2892, 0.5995], ["Ge", "4c", 0, 0.8449, 0.25], ["Ge", "8f", 0, 0.1245, 0.0382]], "relaxed_in": "r²SCAN", "before_relaxation": {"source": "a calculated one from the Alexandria database", "space_group": "Cmcm", "cell": {"a": 4.092, "b": 9.652, "c": 13.428}, "sites": [["Mg", "4c", 0, 0.14, 0.25], ["Mg", "8f", 0, 0.4246, 0.1159], ["Ni", "8f", 0, 0.2886, 0.6018], ["Ge", "4c", 0, 0.8481, 0.25], ["Ge", "8f", 0, 0.1259, 0.0377]]}}, "values": {"formation_energy_eV_per_atom": -0.312, "energy_above_hull_meV_per_atom": 26, "cohesive_energy_eV_per_atom": 3.57, "band_gap_eV": 0.0, "states_at_fermi_level_per_eV_per_atom": 0.34, "unenhanced_sommerfeld_coefficient_mJ_per_K2_per_mol_of_atoms": 0.79, "density_g_per_cm3": 5.26, "volume_Å3_per_atom": 16.1, "magnetic_order": "none", "dimensions_of_bonding": 3, "is_polar": false, "nearest_neighbours_Å": {"Ni–Ge": 2.33, "Mg–Ge": 2.79, "Mg–Ni": 2.79}, "neighbours": {"Mg1": "5 Ge (2 at 2.79, 1 at 2.83 and 2 at 2.85 Å), 4 Ni at 2.92 Å and 6 Mg (2 at 3.27 and 4 at 3.40 Å)", "Mg2": "4 Ni (1 at 2.79, 2 at 2.89 and 1 at 3.11 Å), 7 Ge at 2.79 to 3.05 Å and 4 Mg (1 at 3.27, 1 at 3.39 and 2 at 3.40 Å)", "Ni": "4 Ge (2 at 2.33, 1 at 2.37 and 1 at 2.41 Å) and 6 Mg at 2.79 to 3.11 Å", "Ge1": "2 Ni at 2.37 Å (114° apart) and 7 Mg (4 at 2.79, 1 at 2.83 and 2 at 2.85 Å)", "Ge2": "3 Ni (2 at 2.33 and 1 at 2.41 Å), 1 Ge at 2.61 Å and 6 Mg at 2.79 to 3.05 Å"}, "shortest_distances_of_other_pairs_Å": {"Ni–Ni": 3.4}, "lowest_mixture_of_other_formulas": [{"formula": "MgNiGe", "space_group": "Pnma", "share_of_atoms": 0.75, "formation_energy_eV_per_atom": -0.363, "structure_is_from": "the Materials Project"}, {"formula": "Mg2Ge", "space_group": "Fm-3m", "share_of_atoms": 0.188, "formation_energy_eV_per_atom": -0.351, "structure_is_from": "the Materials Project"}, {"formula": "Ge", "share_of_atoms": 0.062}], "energy_above_that_mixture_meV_per_atom": 26}, "notes_on_the_results": {"notes": ["The relaxed crystal is itself among the listed phases, one from Alexandria.", "No lower state came from starting with parallel or opposed spins."]}, "run_times": {"relaxation_and_ground_state": ["The learned potential PET-OMat, first guess at the structure, which DFT may not use (16 atoms): 9 s on 4 vCPUs (AMD EPYC).", "r²SCAN single point, 2 runs (16 atoms): 15 s (40 k-points, spin-polarised) and 19 s (180 k-points, light settings) on 4 vCPUs (AMD EPYC).", "r²SCAN single point, 9 runs: from 10 s to 20 s (both of those: 16 atoms, 180 k-points, spin-polarised, light settings) on 16 vCPUs (AMD EPYC), summing to 2.3 min.", "r²SCAN relaxation (16 atoms, 160 k-points, 7 steps): 20 s on 16 vCPUs (AMD EPYC).", "r²SCAN single point with band energies (16 atoms, 160 k-points, bands at 169 k-points): 23 s on 16 vCPUs (AMD EPYC).", "Together these used 51 vCPU-minutes."]}}